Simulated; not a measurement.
{"formula": "TiGe2", "space_group": "Cmcm", "property": "surface energy and work function", "of": {"face": "(0 0 1)", "termination": "TiGe2, with TiGe2 at 1.84 Å beneath it as cut"}, "method": {"name": "r²SCAN on a slab", "program": "dft", "known_error": "In our r²SCAN tests, work functions were 0.2 eV too low on average and up to 0.7 (37 faces of 16 crystals), and five elements' mean surface energies within 21% of measurement; compounds' are untested."}, "notes": ["The surface stress is rough: in our test on one face of a metal, it went from 0.8 to 1.9 N/m with the mesh and the thickness.", "The cut breaks 22.9 Ti–Ge (2.67 to 2.77 Å) and 11.4 Ge–Ge (2.54 to 2.59 Å) bonds per nm², for the two new faces together.", "The slab is bare and stoichiometric. A learned potential (PET-OMat) chose its cut and starting positions, from which r²SCAN relaxed it. A reconstruction may have been missed, and no other thickness was tried."], "structure": {"cell": {"a": 3.657, "b": 14.356, "c": 3.674}, "sites": [["Ti", "4c", 0, 0.1063, 0.25], ["Ge", "4c", 0, 0.4387, 0.25], ["Ge", "4c", 0, 0.7497, 0.25]], "relaxed_in": "r²SCAN", "starting_structure": "a calculated one from the Open Quantum Materials Database", "slab": {"atoms": 24, "thickness_A": 14.7, "surface_cell": {"a": 3.66, "b": 7.41, "gamma": 104.3}}}, "values": {"surface_energy_J_per_m2": 1.12, "work_function_eV": 4.39, "tensile_surface_stress_averaged_over_directions_N_per_m": 2.5, "outer_atoms_move_out_from_slab_middle_A": {"Ti": -0.19, "Ge": 0.1}}, "ground_state": {"method": "r²SCAN", "program": "dft", "energy_above_hull_meV_per_atom": 39, "magnetic_order": "none"}, "notes_on_the_results": {"notes": ["Another cut of this face gives 1.19 J/m²."]}, "run_times": {"this_property": ["The learned potential PET-OMat, first guess at the structure, which DFT may not use (6 atoms): 12 s on 4 vCPUs (Intel Xeon).", "The learned potential PET-OMat, screening and relaxations of candidate slabs, 3 runs (at most 112 atoms): from 30 s (1 face) to 1.8 min (13 faces) on 16 vCPUs (AMD EPYC), summing to 3.0 min.", "r²SCAN relaxation in a fixed cell, 4 runs (cell with vacuum): from 12 s (12 atoms, 100 k-points, 4 steps) to 1.8 min (48 atoms, 30 k-points, 6 steps) on 16 vCPUs (AMD EPYC), summing to 3.0 min.", "r²SCAN single point, 7 runs: from 13 s (6 atoms, 2,160 k-points) to 72 s (48 atoms, 60 k-points, cell with vacuum) on 16 vCPUs (AMD EPYC), summing to 3.8 min.", "r²SCAN single point (12 atoms, 225 k-points, cell with vacuum): 38 s on 4 vCPUs (AMD EPYC).", "Together these used 2.7 vCPU-hours.", "These runs were for 4 cuts of its faces together."]}}